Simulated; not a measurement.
{"formula": "CuGaS2", "space_group": "I-42d", "property": "how the gap and the moments change with volume and pressure", "method": {"name": "a calculation under pressure, starting from the crystal as relaxed in revPBE+D3", "program": "our DFT code", "run_in": "revPBE+D3", "as_run": ["Our DFT code calculated the response to pressure, in revPBE+D3."], "in_general": "The crystal is held at 2% less and more volume, or 1% if its gap is narrow, with its shape and atoms relaxed, in the ground state's own method and magnetic order. The gap is that method's own, and not a hybrid's. No slope counts where the two sides differ widely, as when another band edge or spin state takes over. Our DFT code or VASP gives each cell's forces, stress, moments and levels. Our DFT code relaxes the atoms, and our own scripts do so for VASP, whose stress they correct for its cutoff. They also choose the cells and take differences."}, "values": {"gap's_slope_with_the_logarithm_of_the_volume_in_eV": -5.22, "gap's_slope_with_pressure_in_meV_per_GPa": 59.8, "least_direct_gap's_slope_with_the_logarithm_of_the_volume_in_eV": -5.22, "growth_of_the_moments_for_1%_more_volume_in_%": null, "bulk_modulus_under_hydrostatic_pressure_in_GPa": 87}, "structure": {"cell": {"a": 5.279, "c": 10.443}, "sites": [["Cu", "4a", 0, 0, 0], ["Ga", "4b", 0, 0, 0.5], ["S", "8d", 0.2471, 0.25, 0.125]], "relaxed_in": "revPBE+D3", "starting_structure": "a measured one from the Crystallography Open Database"}, "notes_on_the_results": {"notes": ["Our DFT code calculated the response to pressure, in revPBE+D3.", "Under pressure: with 2% less and more volume (steps of 0.02 in ln V), and the shape and atoms relaxed, the pressure changes by +1.83 and −1.66 GPa, which is a bulk modulus of 87.2 GPa. Each 1% of volume changes a by 0.34% and c by 0.32%.", "The revPBE+D3 gap changes by +105 meV when squeezed and by −104 meV when stretched, so dE/d ln V is −5.22 eV and dE/dP is 59.8 meV per GPa.", "The gap stays direct, so the least direct gap has the same slope."]}, "run_times": {"this_calculation": ["Our DFT code, revPBE+D3 relaxation in a fixed cell, 5 runs (8 atoms, 245 k-points): from 7 s (2 steps) to 12 s (3 steps) on 4 vCPUs, summing to 43 s.", "Our DFT code, revPBE+D3 single point with band energies, 3 runs (8 atoms, bands at 40 k-points): from 5 s (75 k-points) to 7 s (147 k-points) on 4 vCPUs, summing to 19 s.", "Together these used 4.1 vCPU-minutes."]}}